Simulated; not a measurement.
{"formula": "Y5Mg13Cu5", "space_group": "Cmcm", "property": "surface energy and work function", "of": {"face": "(0 2 1)", "terminations": ["Mg, with Mg at 0.15 Å, Mg (out of YMg2Cu) at 0.82 Å, Mg at 1.81 Å, Cu at 1.92 Å, Mg at 2.05 Å, YMg at 2.75 Å, YMgCu (out of YMg2Cu) at 3.29 Å and Mg at 4.30 Å beneath it as cut", "Mg, with Mg at 0.15 Å, Mg (out of YMg2Cu) at 0.82 Å, Mg at 1.81 Å, Cu at 1.92 Å, YMg at 2.75 Å, YMgCu (out of YMg2Cu) at 3.29 Å and Mg at 4.30 Å beneath it as cut"]}, "method": {"name": "r²SCAN on a slab", "program": "dft", "known_error": "In our r²SCAN tests, work functions were 0.2 eV too low on average and up to 0.7 (37 faces of 16 crystals), and five elements' mean surface energies within 21% of measurement; compounds' are untested."}, "notes": ["The surface stress is rough: in our test on one face of a metal, it went from 0.8 to 1.9 N/m with the mesh and the thickness.", "The cut isn't flat, but goes round some atoms.", "The cut breaks 29.6 Mg–Mg (2.98 to 3.40 Å), 14.3 Y–Mg (3.40 to 3.73 Å) and 0.9 Mg–Cu (2.87 Å) bonds per nm², for the two new faces together.", "The slab's two sides differ, so its energy and stress are their means, and any pair of numbers is in the order of the terminations.", "The slab is bare and stoichiometric. A learned potential (PET-OMat) chose its cut and starting positions, from which r²SCAN relaxed it, with its middle held. A reconstruction may have been missed, and no other thickness was tried."], "values": {"mean_surface_energy_J_per_m2": 1.04, "work_function_eV": [3.36, 3.36], "mean_tensile_surface_stress_averaged_over_directions_N_per_m": 0.4, "outer_atoms_move_out_from_slab_middle_A": [{"Mg": -0.14}, {"Mg": -0.16}]}, "structure": {"cell": {"a": 4.07, "b": 19.167, "c": 25.705}, "sites": [["Y", "4c", 0, 0.445, 0.25], ["Y", "8f", 0, 0.3252, 0.6436], ["Y", "8f", 0, 0.485, 0.1064], ["Mg", "4a", 0, 0, 0], ["Mg", "4c", 0, 0.1931, 0.25], ["Mg", "4c", 0, 0.8064, 0.25], ["Mg", "8f", 0, 0.0542, 0.1893], ["Mg", "8f", 0, 0.1497, 0.5712], ["Mg", "8f", 0, 0.2326, 0.0456], ["Mg", "8f", 0, 0.3154, 0.1576], ["Mg", "8f", 0, 0.3832, 0.5171], ["Cu", "4c", 0, 0.6005, 0.25], ["Cu", "8f", 0, 0.0927, 0.6706], ["Cu", "8f", 0, 0.0958, 0.0856]], "relaxed_in": "r²SCAN", "starting_structure": "a calculated one from the Materials Project", "slab": {"atoms": 92, "thickness_A": 18.0, "surface_cell": {"a": 4.07, "b": 27.51, "gamma": 85.8}}}, "ground_state": {"method": "r²SCAN", "program": "dft", "energy_above_hull_meV_per_atom": 0, "magnetic_order": "none"}, "notes_on_the_results": {"notes": ["Another cut of this face gives 1.06 J/m², as the mean of its two sides."]}, "run_times": {"this_property": ["The learned potential PET-OMat, first guess at the structure, which DFT may not use (46 atoms): 8 s on 4 vCPUs (Intel Xeon).", "The learned potential PET-OMat, screening and relaxations of candidate slabs, 4 runs: from 39 s (at most 112 atoms, 1 face) to 3.0 min (at most 164 atoms, 7 faces) on 16 vCPUs, summing to 7.9 min.", "r²SCAN relaxation in a fixed cell, 5 runs (cell with vacuum): from 1.7 min (46 atoms, 36 k-points, 4 steps) to 7.1 min (92 atoms, 18 k-points, 5 steps) on 16 vCPUs (AMD EPYC), summing to 18 min.", "r²SCAN single point, 9 runs: from 86 s (46 atoms, 252 k-points) to 4.5 min (92 atoms, 28 k-points, cell with vacuum) on 16 vCPUs, summing to 24 min.", "Together these used 13 vCPU-hours.", "These runs were for 5 cuts of its faces together."]}}